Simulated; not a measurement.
{"formula": "Y2Rh5Ga2Bi", "space_group": "P4/mbm", "property": "electric field gradients and quadrupole couplings", "method": {"name": "r²SCAN", "program": "dft", "known_error": "In our tests on 74 crystals, 83 quadrupole couplings of various elements lay typically 10% from the measured ones, and within 25% four times in five, though small ones can be far off."}, "notes": ["The gradients are for atoms at rest. Vzz is the tensor's principal value of largest size. A coupling is the size of eQVzz/h, for the isotope's tabulated quadrupole moment Q (Stone, IAEA, INDC(NDS)-0833, 2021, and for Bi arXiv:2503.19488). A site's number counts its element's sites in the structure's order. The gradients are calculated with harder PAW data than usual, which can change the gradients at elements other than Bi by about a tenth.", "Spin–orbit coupling is left out, which can move the gradients at and beside Bi. In our tests it moved some heavy elements' by next to nothing, and Bi's in Bi₂Se₃ by over half."], "caution": "Some of these results are doubtful; see the notes after them.", "values": {"sites": {"Y": {"Vzz_1e21_V_per_m2": -5.32, "asymmetry": 0.3}, "Rh1": {"Vzz_1e21_V_per_m2": -5.8, "asymmetry": 0.24}, "Rh2": {"Vzz_1e21_V_per_m2": 2.88, "asymmetry": 0.91}, "Ga": {"Vzz_1e21_V_per_m2": -5.54, "asymmetry": 0.01, "isotope": "69Ga", "quadrupole_coupling_size_MHz": 22.9, "highest_NQR_line_MHz": 11.5}, "Bi": {"Vzz_1e21_V_per_m2": 8.35, "asymmetry": 0.0, "Vzz_axis": "along c", "isotope": "209Bi", "quadrupole_coupling_size_MHz": 85.2, "highest_NQR_line_MHz": 14.2}}}, "structure": {"cell": {"a": 9.79, "c": 3.647}, "sites": [["Y", "4g", 0.1759, 0.6759, 0], ["Rh", "2c", 0, 0.5, 0.5], ["Rh", "8j", 0.0703, 0.2137, 0.5], ["Ga", "4g", 0.3797, 0.8797, 0], ["Bi", "2a", 0, 0, 0]], "relaxed_in": "r²SCAN", "starting_structure": "a calculated one from the Alexandria database"}, "ground_state": {"method": "r²SCAN", "program": "dft", "energy_above_hull_meV_per_atom": 0, "magnetic_order": "none"}, "notes_on_the_results": {"notes": ["By Löwdin's projections, Bi's p orbital along the axis of Vzz holds 1.05 electrons, and the two across it 1.11 each on average. These counts move charge from anions to cations, so they compare only between sites with like neighbours, and to about 0.03 electron. In our tests an imbalance of under 0.2 electron followed the gradient poorly.", "At Y, Rh1, Rh2 and Ga, a coarser mesh of k-points may change the gradient by up to a quarter, or by 0.04 × 10²¹ V/m² where it is small.", "Where the asymmetry is near 1, Vzz's sign and axis say little."]}, "run_times": {"this_property": ["r²SCAN single point with electric field gradients, 2 runs (20 atoms, 800 eV cutoff): 51 s (252 k-points) and 91 s (550 k-points) on 16 vCPUs (Intel Xeon).", "r²SCAN single point (20 atoms, 252 k-points): 26 s on 16 vCPUs (Intel Xeon).", "Together these used 45 vCPU-minutes."]}}